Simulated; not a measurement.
{"material": "amorphous Dy₂Mg₂O₅ on GaN", "family": "amorphous insulators on GaN and silicon carbide", "design": {"channel": "GaN", "host": "Dy", "guest": "Mg", "share": 0.5, "nitrogen": 0}, "what": "one periodic stack of partly crystallised Dy₂Mg₂O₅ and GaN(0001), with two interfaces", "formula": "Dy26Ga120Mg26H18N120O74", "method": "Quenched from the melt with the learned potential PET-MAD, and partly relaxed in r²SCAN (our DFT code) with the channel's inner planes held. The barriers use this stack's line-up, HSE06 edges for the channel, and dielectric-dependent PBE0 edges for the vibrating glass. The channel is two mirrored halves, whose backs are capped with hydrogen and face each other across a gap.", "check_against_measurements": {"summary": "Barriers for holes were compared with 18 photoemission values from three groups, mostly of simple oxides on GaN. A change of insulator within one group's values was 0.63 eV off, against 1.03 eV for predicting no change, but among the metal oxides alone it was hardly better than predicting no change. Barriers for electrons failed the same check (1.6 eV off, no better than no change), and oxynitrides, the interface's own dipole and the other properties are unchecked.", "properties": {"barrier for holes": {"bar": "missed, with an error in a change of 0.63 eV, where 0.5 was allowed and predicting no change gives 1.03", "least_change_taken_as_resolved": "0.65 eV"}}, "failed": {"barrier for electrons": "an error in a change of 1.63 eV, against a bar of 0.50 and 1.60 for predicting no change"}}, "known_limit": "Against 12 measured cases on GaN and SiC, ten of this method's conduction edges were within about 0.8 eV, as often high as low. MgO's was about 3 eV too low, and that of an oxide of Al and Ti 1.5 eV too high. So a change in the barrier for electrons between insulators was no better than predicting none. Where our DFT code holds a lanthanide's 4f shell in the core, it uses pslibrary's PAW files with an added f projector. That projector was set by agreement with VASP, so a repeat in VASP isn't wholly independent.", "caveats": ["The learned potential treated Dy as Y. DFT has Dy with its 4f shell in the core, so the edges leave out any 4f levels.", "By our own rule, a cell is partly crystallised if its cations' strongest Bragg peak is over half a perfect crystal's. Glassy ones have 0.15 to 0.4 of it, and some lie between.", "The hybrid's gaps of these glasses can miss those of real films by about 2 eV either way. Silica's is 9.9 eV against a measured 8.9 (Afanas'ev and Stesmans, 2000), and MgO's barriers on GaN are 2.3 eV for holes and 0.1 for electrons, against a measured 1.2 and 2.8 (Supardan and colleagues, 2019)."], "against_photoemission": "This very pair wasn't compared. In the check's MgO on GaN, the insulator's conduction edge over the channel's valence edge is 2.91 eV below one group's measured value, and the barrier for holes is 1.12 eV above one group's measured value. This design may miss by another amount.", "quench_ps": 13.8, "partly_crystallised": true, "strongest_bragg_peak_of_the_cations": 0.536, "barriers_ev": {"electrons": 1.207, "holes": 1.225}, "r2scan_gap_at_one_k_point_ev": 2.229, "largest_force_left_ev_angstrom": 0.034, "structure_from_learned_potential": {"lattice_angstrom": [[9.567, 5.524, 0.0], [-9.567, 5.524, 0.0], [0.0, 0.0, 47.136]], "sites_fractional": [["Ga", 0.004, 0.5001, 0.5947], ["Ga", 0.1687, 0.8292, 0.5946], ["Ga", 0.0018, 0.9993, 0.5956], ["Ga", 0.1698, 0.3326, 0.5955], ["Ga", 0.3372, 0.6656, 0.5948], ["Ga", 0.3338, 0.1626, 0.5945], ["Ga", 0.5012, 0.4988, 0.5942], ["Ga", 0.6694, 0.8336, 0.5947], ["Ga", 0.5016, 0.9965, 0.5951], ["Ga", 0.6691, 0.3299, 0.5945], ["Ga", 0.8332, 0.6667, 0.5954], ["Ga", 0.8353, 0.1653, 0.5951], ["N", 0.1696, 0.6647, 0.5811], ["N", 0.3348, 0.9968, 0.5815], ["N", 0.1681, 0.1651, 0.5819], ["N", 0.3346, 0.4979, 0.5812], ["N", 0.5028, 0.8323, 0.5811], ["N", 0.5017, 0.3307, 0.5818], ["N", 0.6682, 0.6659, 0.5813], ["N", 0.8366, 0.9998, 0.5815], ["N", 0.668, 0.1638, 0.5815], ["N", 0.8351, 0.5001, 0.5822], ["N", 0.0015, 0.8318, 0.5822], ["N", 0.0022, 0.3322, 0.5819], ["Ga", 0.1672, 0.6664, 0.5399], ["Ga", 0.3337, 0.9995, 0.54], ["Ga", 0.1666, 0.1665, 0.5403], ["Ga", 0.3332, 0.4997, 0.54], ["Ga", 0.5003, 0.8332, 0.54], ["Ga", 0.5002, 0.333, 0.5401], ["Ga", 0.667, 0.6668, 0.54], ["Ga", 0.8338, 0.0, 0.5402], ["Ga", 0.6668, 0.166, 0.5401], ["Ga", 0.8337, 0.5003, 0.5403], ["Ga", 0.0002, 0.8333, 0.5404], ["Ga", 0.0004, 0.3331, 0.5403], ["N", 0.0, 0.5, 0.5266], ["N", 0.1667, 0.8333, 0.5266], ["N", 0.0, 0.0, 0.5266], ["N", 0.1667, 0.3333, 0.5266], ["N", 0.3333, 0.6667, 0.5266], ["N", 0.3333, 0.1667, 0.5266], ["N", 0.5, 0.5, 0.5266], ["N", 0.6667, 0.8333, 0.5266], ["N", 0.5, 0.0, 0.5266], ["N", 0.6667, 0.3333, 0.5266], ["N", 0.8333, 0.6667, 0.5266], ["N", 0.8333, 0.1667, 0.5266], ["Ga", 0.0, 0.5, 0.485], ["Ga", 0.1667, 0.8333, 0.485], ["Ga", 0.0, 0.0, 0.485], ["Ga", 0.1667, 0.3333, 0.485], ["Ga", 0.3333, 0.6667, 0.485], ["Ga", 0.3333, 0.1667, 0.485], ["Ga", 0.5, 0.5, 0.485], ["Ga", 0.6667, 0.8333, 0.485], ["Ga", 0.5, 0.0, 0.485], ["Ga", 0.6667, 0.3333, 0.485], ["Ga", 0.8333, 0.6667, 0.485], ["Ga", 0.8333, 0.1667, 0.485], ["N", 0.1667, 0.6667, 0.4715], ["N", 0.3333, 1.0, 0.4715], ["N", 0.1667, 0.1667, 0.4715], ["N", 0.3333, 0.5, 0.4715], ["N", 0.5, 0.8333, 0.4715], ["N", 0.5, 0.3333, 0.4715], ["N", 0.6667, 0.6667, 0.4715], ["N", 0.8333, 1.0, 0.4715], ["N", 0.6667, 0.1667, 0.4715], ["N", 0.8333, 0.5, 0.4715], ["N", 0.0, 0.8333, 0.4715], ["N", 1.0, 0.3333, 0.4715], ["Ga", 0.1667, 0.6667, 0.4299], ["Ga", 0.3333, 1.0, 0.4299], ["Ga", 0.1667, 0.1667, 0.4299], ["Ga", 0.3333, 0.5, 0.4299], ["Ga", 0.5, 0.8333, 0.4299], ["Ga", 0.5, 0.3333, 0.4299], ["Ga", 0.6667, 0.6667, 0.4299], ["Ga", 0.8333, 1.0, 0.4299], ["Ga", 0.6667, 0.1667, 0.4299], ["Ga", 0.8333, 0.5, 0.4299], ["Ga", 0.0, 0.8333, 0.4299], ["Ga", 1.0, 0.3333, 0.4299], ["N", 0.0, 0.5, 0.4164], ["N", 0.1667, 0.8333, 0.4164], ["N", 0.0, 0.0, 0.4164], ["N", 0.1667, 0.3333, 0.4164], ["N", 0.3333, 0.6667, 0.4164], ["N", 0.3333, 0.1667, 0.4164], ["N", 0.5, 0.5, 0.4164], ["N", 0.6667, 0.8333, 0.4164], ["N", 0.5, 0.0, 0.4164], ["N", 0.6667, 0.3333, 0.4164], ["N", 0.8333, 0.6667, 0.4164], ["N", 0.8333, 0.1667, 0.4164], ["Ga", 0.0, 0.5, 0.3748], ["Ga", 0.1667, 0.8333, 0.3748], ["Ga", 0.0, 0.0, 0.3748], ["Ga", 0.1667, 0.3333, 0.3748], ["Ga", 0.3333, 0.6667, 0.3748], ["Ga", 0.3333, 0.1667, 0.3748], ["Ga", 0.5, 0.5, 0.3748], ["Ga", 0.6667, 0.8333, 0.3748], ["Ga", 0.5, 0.0, 0.3748], ["Ga", 0.6667, 0.3333, 0.3748], ["Ga", 0.8333, 0.6667, 0.3748], ["Ga", 0.8333, 0.1667, 0.3748], ["N", 0.1667, 0.6667, 0.3613], ["N", 0.3333, 1.0, 0.3613], ["N", 0.1667, 0.1667, 0.3613], ["N", 0.3333, 0.5, 0.3613], ["N", 0.5, 0.8333, 0.3613], ["N", 0.5, 0.3333, 0.3613], ["N", 0.6667, 0.6667, 0.3613], ["N", 0.8333, 1.0, 0.3613], ["N", 0.6667, 0.1667, 0.3613], ["N", 0.8333, 0.5, 0.3613], ["N", 0.0, 0.8333, 0.3613], ["N", 1.0, 0.3333, 0.3613], ["H", 0.3333, 1.0, 0.3396], ["H", 0.1667, 0.1667, 0.3396], ["H", 0.3333, 0.5, 0.3396], ["H", 0.5, 0.8333, 0.3396], ["H", 0.6667, 0.6667, 0.3396], ["H", 0.6667, 0.1667, 0.3396], ["H", 0.8333, 0.5, 0.3396], ["H", 0.0, 0.8333, 0.3396], ["H", 1.0, 0.3333, 0.3396], ["Ga", 0.0041, 0.4972, 0.9964], ["Ga", 0.1762, 0.8337, 0.999], ["Ga", 0.0003, 0.0029, 0.0002], ["Ga", 0.1693, 0.3333, 0.998], ["Ga", 0.3368, 0.6597, 0.0001], ["Ga", 0.3304, 0.163, 0.0014], ["Ga", 0.5064, 0.4975, 0.9977], ["Ga", 0.67, 0.8326, 0.007], ["Ga", 0.5053, 0.0038, 0.0016], ["Ga", 0.6783, 0.3399, 0.0007], ["Ga", 0.8496, 0.6729, 0.9971], ["Ga", 0.8365, 0.1675, 0.9972], ["N", 0.1702, 0.6637, 0.0125], ["N", 0.3366, 0.9994, 0.0145], ["N", 0.1667, 0.1684, 0.0141], ["N", 0.3397, 0.4956, 0.0132], ["N", 0.5018, 0.8322, 0.0137], ["N", 0.5042, 0.3308, 0.0133], ["N", 0.6749, 0.6663, 0.012], ["N", 0.8337, 0.0017, 0.0141], ["N", 0.6734, 0.1697, 0.0137], ["N", 0.8438, 0.5059, 0.0132], ["N", 0.0091, 0.8386, 0.0128], ["N", 0.0037, 0.3335, 0.0125], ["Ga", 0.166, 0.6655, 0.0542], ["Ga", 0.3329, 0.9996, 0.0554], ["Ga", 0.1668, 0.1677, 0.0551], ["Ga", 0.3338, 0.4984, 0.0545], ["Ga", 0.4984, 0.8329, 0.0559], ["Ga", 0.5006, 0.3328, 0.0547], ["Ga", 0.6677, 0.664, 0.055], ["Ga", 0.8353, 0.0027, 0.0558], ["Ga", 0.6685, 0.1677, 0.0549], ["Ga", 0.8359, 0.5012, 0.0545], ["Ga", 0.0013, 0.8338, 0.0543], ["Ga", 0.0009, 0.3341, 0.0539], ["N", 0.0, 0.5, 0.0687], ["N", 0.1667, 0.8333, 0.0687], ["N", 0.0, 0.0, 0.0687], ["N", 0.1667, 0.3333, 0.0687], ["N", 0.3333, 0.6667, 0.0687], ["N", 0.3333, 0.1667, 0.0687], ["N", 0.5, 0.5, 0.0687], ["N", 0.6667, 0.8333, 0.0687], ["N", 0.5, 0.0, 0.0687], ["N", 0.6667, 0.3333, 0.0687], ["N", 0.8333, 0.6667, 0.0687], ["N", 0.8333, 0.1667, 0.0687], ["Ga", 0.0, 0.5, 0.1102], ["Ga", 0.1667, 0.8333, 0.1102], ["Ga", 0.0, 0.0, 0.1102], ["Ga", 0.1667, 0.3333, 0.1102], ["Ga", 0.3333, 0.6667, 0.1102], ["Ga", 0.3333, 0.1667, 0.1102], ["Ga", 0.5, 0.5, 0.1102], ["Ga", 0.6667, 0.8333, 0.1102], ["Ga", 0.5, 0.0, 0.1102], ["Ga", 0.6667, 0.3333, 0.1102], ["Ga", 0.8333, 0.6667, 0.1102], ["Ga", 0.8333, 0.1667, 0.1102], ["N", 0.1667, 0.6667, 0.1238], ["N", 0.3333, 1.0, 0.1238], ["N", 0.1667, 0.1667, 0.1238], ["N", 0.3333, 0.5, 0.1238], ["N", 0.5, 0.8333, 0.1238], ["N", 0.5, 0.3333, 0.1238], ["N", 0.6667, 0.6667, 0.1238], ["N", 0.8333, 1.0, 0.1238], ["N", 0.6667, 0.1667, 0.1238], ["N", 0.8333, 0.5, 0.1238], ["N", 0.0, 0.8333, 0.1238], ["N", 1.0, 0.3333, 0.1238], ["Ga", 0.1667, 0.6667, 0.1653], ["Ga", 0.3333, 1.0, 0.1653], ["Ga", 0.1667, 0.1667, 0.1653], ["Ga", 0.3333, 0.5, 0.1653], ["Ga", 0.5, 0.8333, 0.1653], ["Ga", 0.5, 0.3333, 0.1653], ["Ga", 0.6667, 0.6667, 0.1653], ["Ga", 0.8333, 1.0, 0.1653], ["Ga", 0.6667, 0.1667, 0.1653], ["Ga", 0.8333, 0.5, 0.1653], ["Ga", 0.0, 0.8333, 0.1653], ["Ga", 1.0, 0.3333, 0.1653], ["N", 0.0, 0.5, 0.1789], ["N", 0.1667, 0.8333, 0.1789], ["N", 0.0, 0.0, 0.1789], ["N", 0.1667, 0.3333, 0.1789], ["N", 0.3333, 0.6667, 0.1789], ["N", 0.3333, 0.1667, 0.1789], ["N", 0.5, 0.5, 0.1789], ["N", 0.6667, 0.8333, 0.1789], ["N", 0.5, 0.0, 0.1789], ["N", 0.6667, 0.3333, 0.1789], ["N", 0.8333, 0.6667, 0.1789], ["N", 0.8333, 0.1667, 0.1789], ["Ga", 0.0, 0.5, 0.2204], ["Ga", 0.1667, 0.8333, 0.2204], ["Ga", 0.0, 0.0, 0.2204], ["Ga", 0.1667, 0.3333, 0.2204], ["Ga", 0.3333, 0.6667, 0.2204], ["Ga", 0.3333, 0.1667, 0.2204], ["Ga", 0.5, 0.5, 0.2204], ["Ga", 0.6667, 0.8333, 0.2204], ["Ga", 0.5, 0.0, 0.2204], ["Ga", 0.6667, 0.3333, 0.2204], ["Ga", 0.8333, 0.6667, 0.2204], ["Ga", 0.8333, 0.1667, 0.2204], ["N", 0.1667, 0.6667, 0.234], ["N", 0.3333, 1.0, 0.234], ["N", 0.1667, 0.1667, 0.234], ["N", 0.3333, 0.5, 0.234], ["N", 0.5, 0.8333, 0.234], ["N", 0.5, 0.3333, 0.234], ["N", 0.6667, 0.6667, 0.234], ["N", 0.8333, 1.0, 0.234], ["N", 0.6667, 0.1667, 0.234], ["N", 0.8333, 0.5, 0.234], ["N", 0.0, 0.8333, 0.234], ["N", 1.0, 0.3333, 0.234], ["H", 0.3333, 1.0, 0.2556], ["H", 0.1667, 0.1667, 0.2556], ["H", 0.3333, 0.5, 0.2556], ["H", 0.5, 0.8333, 0.2556], ["H", 0.6667, 0.6667, 0.2556], ["H", 0.6667, 0.1667, 0.2556], ["H", 0.8333, 0.5, 0.2556], ["H", 0.0, 0.8333, 0.2556], ["H", 1.0, 0.3333, 0.2556], ["O", 0.1315, 0.2107, 0.7969], ["O", 0.9608, 0.8886, 0.7634], ["Dy", 0.4442, 0.6615, 0.8766], ["O", 0.3443, 0.6666, 0.6336], ["Mg", 0.7621, 0.8423, 0.8359], ["O", 0.876, 0.6767, 0.9584], ["O", 0.4972, 0.9867, 0.6346], ["Dy", 0.1157, 0.9681, 0.9388], ["O", 0.8562, 0.0216, 0.8582], ["O", 0.349, 0.3571, 0.6814], ["Mg", 0.2881, 0.3377, 0.8267], ["O", 0.5152, 0.1674, 0.6911], ["Mg", 0.191, 0.7842, 0.8826], ["Dy", 0.8812, 0.6294, 0.8685], ["Mg", 0.9395, 0.7616, 0.8014], ["Dy", 0.226, 0.6768, 0.8263], ["Mg", 0.7218, 0.2753, 0.8249], ["O", 0.9135, 0.3117, 0.817], ["O", 0.8253, 0.3285, 0.6868], ["Dy", 0.9327, 0.4637, 0.783], ["O", 0.9994, 0.9977, 0.6353], ["Dy", 0.2144, 0.3739, 0.7633], ["O", 0.4506, 0.4051, 0.7943], ["O", 0.7545, 0.9584, 0.8032], ["O", 0.0722, 0.6889, 0.7943], ["O", 0.447, 0.905, 0.7453], ["O", 0.7348, 0.6721, 0.7978], ["Dy", 0.6824, 0.3415, 0.7215], ["O", 0.1272, 0.1259, 0.9094], ["O", 0.4362, 0.3605, 0.8545], ["O", 0.7499, 0.4995, 0.9024], ["Mg", 0.4137, 0.9779, 0.8451], ["O", 0.5216, 0.4784, 0.9594], ["O", 0.5048, 0.4998, 0.6335], ["Dy", 0.9214, 0.0401, 0.7217], ["O", 0.6134, 0.675, 0.8531], ["O", 0.6728, 0.3226, 0.6343], ["O", 0.1355, 0.2312, 0.8551], ["Mg", 0.2926, 0.2931, 0.886], ["O", 0.3577, 0.791, 0.8609], ["Mg", 0.3322, 0.9787, 0.6528], ["O", 0.2038, 0.6775, 0.9151], ["Dy", 0.5007, 0.3249, 0.6578], ["Dy", 0.0134, 0.835, 0.6616], ["O", 0.6436, 0.2272, 0.7833], ["O", 0.9843, 0.0135, 0.9619], ["O", 0.1912, 0.8347, 0.9596], ["Dy", 0.1742, 0.1675, 0.6645], ["O", 0.1726, 0.8205, 0.634], ["Mg", 0.3424, 0.3341, 0.9435], ["O", 0.5175, 0.6669, 0.6805], ["Dy", 0.9308, 0.7274, 0.7291], ["O", 0.8357, 0.1621, 0.6344], ["Dy", 0.3337, 0.984, 0.7174], ["Dy", 0.5996, 0.0041, 0.7824], ["O", 0.5569, 0.8559, 0.9037], ["Dy", 0.5136, 0.1911, 0.9435], ["Mg", 0.7042, 0.5254, 0.9418], ["Mg", 0.5873, 0.5152, 0.8292], ["Mg", 0.1908, 0.6711, 0.6552], ["O", 0.7275, 0.4467, 0.8397], ["Dy", 0.8416, 0.5036, 0.6599], ["O", 0.6744, 0.9662, 0.6832], ["Dy", 0.6629, 0.1371, 0.6636], ["O", 0.4315, 0.2836, 0.9118], ["Mg", 0.7579, 0.8332, 0.7725], ["O", 0.2489, 0.973, 0.8614], ["Dy", 0.0663, 0.0031, 0.8685], ["Mg", 0.5025, 0.8193, 0.6558], ["Mg", 0.8363, 0.3154, 0.9366], ["Mg", 0.1921, 0.5088, 0.9379], ["Dy", 0.0856, 0.3925, 0.871], ["O", 0.3478, 0.8277, 0.6853], ["O", 0.8981, 0.86, 0.6971], ["O", 0.5008, 0.0073, 0.9628], ["Mg", 0.4639, 0.2429, 0.7768], ["O", 0.9321, 0.2642, 0.904], ["O", 0.0335, 0.8054, 0.9015], ["O", 0.8251, 0.6699, 0.6358], ["O", 0.2712, 0.4596, 0.8995], ["Mg", 0.2583, 0.8643, 0.774], ["O", 0.5216, 0.365, 0.7419], ["Dy", 0.4918, 0.5094, 0.7134], ["O", 0.1773, 0.3348, 0.6349], ["O", 0.0108, 0.4909, 0.9562], ["Mg", 0.8327, 0.9968, 0.6545], ["O", 0.184, 0.5197, 0.6803], ["O", 0.0609, 0.5989, 0.8595], ["O", 0.3042, 0.0604, 0.7639], ["O", 0.7297, 0.9717, 0.7463], ["O", 0.6751, 0.8361, 0.6338], ["O", 0.3337, 0.1496, 0.634], ["O", 0.8201, 0.5174, 0.75], ["O", 0.0048, 0.661, 0.6873], ["Mg", 0.1337, 0.073, 0.7698], ["Mg", 0.0387, 0.6679, 0.9386], ["Dy", 0.5581, 0.822, 0.7192], ["O", 0.073, 0.4537, 0.7538], ["Dy", 0.3998, 0.823, 0.9369], ["O", 0.3094, 0.1513, 0.9621], ["O", 0.934, 0.818, 0.8401], ["O", 0.9808, 0.1466, 0.6813], ["O", 0.6652, 0.4809, 0.6883], ["O", 0.3899, 0.8901, 0.8052], ["Dy", 0.0099, 0.3384, 0.6619], ["Dy", 0.5862, 0.3151, 0.8785], ["Dy", 0.1947, 0.6214, 0.7199], ["O", 0.8456, 0.1725, 0.959], ["Mg", 0.6539, 0.6681, 0.6524], ["O", 0.702, 0.3564, 0.9611], ["O", 0.1266, 0.1885, 0.738], ["O", 0.6069, 0.13, 0.8517], ["O", 0.2084, 0.0011, 0.6818], ["O", 0.3523, 0.6486, 0.9616], ["Dy", 0.7183, 0.0665, 0.8869], ["O", 0.0112, 0.5072, 0.6341], ["O", 0.6559, 0.6856, 0.7403], ["Mg", 0.0053, 0.1776, 0.9382], ["O", 0.3544, 0.5732, 0.7353], ["Mg", 0.3417, 0.5099, 0.6563], ["Mg", 0.6262, 0.5343, 0.7692], ["Mg", 0.9453, 0.1455, 0.8218], ["O", 0.2665, 0.5117, 0.8347], ["O", 0.1543, 0.7895, 0.7366], ["O", 0.1758, 0.3375, 0.9581], ["O", 0.6468, 0.1952, 0.9098]]}, "structure_after_r2scan": {"lattice_angstrom": [[9.567, 5.524, 0.0], [-9.567, 5.524, 0.0], [0.0, 0.0, 47.136]], "sites_fractional": [["Ga", 0.0003, 0.5006, 0.5953], ["Ga", 0.1651, 0.8295, 0.5953], ["Ga", 0.998, 0.9995, 0.5959], ["Ga", 0.1659, 0.3333, 0.5959], ["Ga", 0.3335, 0.6658, 0.5951], ["Ga", 0.3299, 0.162, 0.5949], ["Ga", 0.4977, 0.4987, 0.5945], ["Ga", 0.6661, 0.8341, 0.5948], ["Ga", 0.4977, 0.9967, 0.5955], ["Ga", 0.6654, 0.3298, 0.5951], ["Ga", 0.8296, 0.6669, 0.5958], ["Ga", 0.8318, 0.166, 0.5955], ["N", 0.1662, 0.665, 0.5814], ["N", 0.3313, 0.9967, 0.5817], ["N", 0.1649, 0.1657, 0.5821], ["N", 0.3314, 0.4982, 0.5814], ["N", 0.4994, 0.8327, 0.5813], ["N", 0.4982, 0.3305, 0.582], ["N", 0.6651, 0.6661, 0.5815], ["N", 0.8334, 0.0006, 0.5816], ["N", 0.6645, 0.1639, 0.5818], ["N", 0.8317, 0.5002, 0.5825], ["N", 0.9983, 0.832, 0.5825], ["N", 0.9988, 0.333, 0.5821], ["Ga", 0.1668, 0.6665, 0.5402], ["Ga", 0.3333, 0.9995, 0.5403], ["Ga", 0.1663, 0.1667, 0.5405], ["Ga", 0.3328, 0.4997, 0.5402], ["Ga", 0.5, 0.8334, 0.5402], ["Ga", 0.4998, 0.3329, 0.5403], ["Ga", 0.6667, 0.6668, 0.5402], ["Ga", 0.8335, 0.0003, 0.5403], ["Ga", 0.6663, 0.166, 0.5403], ["Ga", 0.8333, 0.5003, 0.5406], ["Ga", 0.9998, 0.8333, 0.5406], ["Ga", 0.0, 0.3333, 0.5405], ["N", 0.0, 0.5, 0.5266], ["N", 0.1667, 0.8333, 0.5266], ["N", 0.0, 0.0, 0.5266], ["N", 0.1667, 0.3333, 0.5266], ["N", 0.3333, 0.6667, 0.5266], ["N", 0.3333, 0.1667, 0.5266], ["N", 0.5, 0.5, 0.5266], ["N", 0.6667, 0.8333, 0.5266], ["N", 0.5, 0.0, 0.5266], ["N", 0.6667, 0.3333, 0.5266], ["N", 0.8333, 0.6667, 0.5266], ["N", 0.8333, 0.1667, 0.5266], ["Ga", 0.0, 0.5, 0.485], ["Ga", 0.1667, 0.8333, 0.485], ["Ga", 0.0, 0.0, 0.485], ["Ga", 0.1667, 0.3333, 0.485], ["Ga", 0.3333, 0.6667, 0.485], ["Ga", 0.3333, 0.1667, 0.485], ["Ga", 0.5, 0.5, 0.485], ["Ga", 0.6667, 0.8333, 0.485], ["Ga", 0.5, 0.0, 0.485], ["Ga", 0.6667, 0.3333, 0.485], ["Ga", 0.8333, 0.6667, 0.485], ["Ga", 0.8333, 0.1667, 0.485], ["N", 0.1667, 0.6667, 0.4715], ["N", 0.3333, 1.0, 0.4715], ["N", 0.1667, 0.1667, 0.4715], ["N", 0.3333, 0.5, 0.4715], ["N", 0.5, 0.8333, 0.4715], ["N", 0.5, 0.3333, 0.4715], ["N", 0.6667, 0.6667, 0.4715], ["N", 0.8333, 1.0, 0.4715], ["N", 0.6667, 0.1667, 0.4715], ["N", 0.8333, 0.5, 0.4715], ["N", 0.0, 0.8333, 0.4715], ["N", 1.0, 0.3333, 0.4715], ["Ga", 0.1667, 0.6667, 0.4299], ["Ga", 0.3333, 1.0, 0.4299], ["Ga", 0.1667, 0.1667, 0.4299], ["Ga", 0.3333, 0.5, 0.4299], ["Ga", 0.5, 0.8333, 0.4299], ["Ga", 0.5, 0.3333, 0.4299], ["Ga", 0.6667, 0.6667, 0.4299], ["Ga", 0.8333, 1.0, 0.4299], ["Ga", 0.6667, 0.1667, 0.4299], ["Ga", 0.8333, 0.5, 0.4299], ["Ga", 0.0, 0.8333, 0.4299], ["Ga", 1.0, 0.3333, 0.4299], ["N", 0.0, 0.5, 0.4164], ["N", 0.1667, 0.8333, 0.4164], ["N", 0.0, 0.0, 0.4164], ["N", 0.1667, 0.3333, 0.4164], ["N", 0.3333, 0.6667, 0.4164], ["N", 0.3333, 0.1667, 0.4164], ["N", 0.5, 0.5, 0.4164], ["N", 0.6667, 0.8333, 0.4164], ["N", 0.5, 0.0, 0.4164], ["N", 0.6667, 0.3333, 0.4164], ["N", 0.8333, 0.6667, 0.4164], ["N", 0.8333, 0.1667, 0.4164], ["Ga", 0.0, 0.5, 0.3748], ["Ga", 0.1667, 0.8333, 0.3748], ["Ga", 0.0, 0.0, 0.3748], ["Ga", 0.1667, 0.3333, 0.3748], ["Ga", 0.3333, 0.6667, 0.3748], ["Ga", 0.3333, 0.1667, 0.3748], ["Ga", 0.5, 0.5, 0.3748], ["Ga", 0.6667, 0.8333, 0.3748], ["Ga", 0.5, 0.0, 0.3748], ["Ga", 0.6667, 0.3333, 0.3748], ["Ga", 0.8333, 0.6667, 0.3748], ["Ga", 0.8333, 0.1667, 0.3748], ["N", 0.1667, 0.6667, 0.3613], ["N", 0.3333, 1.0, 0.3613], ["N", 0.1667, 0.1667, 0.3613], ["N", 0.3333, 0.5, 0.3613], ["N", 0.5, 0.8333, 0.3613], ["N", 0.5, 0.3333, 0.3613], ["N", 0.6667, 0.6667, 0.3613], ["N", 0.8333, 1.0, 0.3613], ["N", 0.6667, 0.1667, 0.3613], ["N", 0.8333, 0.5, 0.3613], ["N", 0.0, 0.8333, 0.3613], ["N", 1.0, 0.3333, 0.3613], ["H", 0.3333, 1.0, 0.3396], ["H", 0.1667, 0.1667, 0.3396], ["H", 0.3333, 0.5, 0.3396], ["H", 0.5, 0.8333, 0.3396], ["H", 0.6667, 0.6667, 0.3396], ["H", 0.6667, 0.1667, 0.3396], ["H", 0.8333, 0.5, 0.3396], ["H", 0.0, 0.8333, 0.3396], ["H", 1.0, 0.3333, 0.3396], ["Ga", 0.0, 0.4982, 0.997], ["Ga", 0.1722, 0.8353, 0.9987], ["Ga", 0.9968, 0.0037, 0.0003], ["Ga", 0.1648, 0.3342, 0.9985], ["Ga", 0.3343, 0.6628, 0.9999], ["Ga", 0.3259, 0.1636, 0.0013], ["Ga", 0.5017, 0.4978, 0.9981], ["Ga", 0.6678, 0.8338, 0.0068], ["Ga", 0.5014, 0.0048, 0.0009], ["Ga", 0.6741, 0.3405, 0.0007], ["Ga", 0.8449, 0.6729, 0.9975], ["Ga", 0.8327, 0.1685, 0.9978], ["N", 0.1674, 0.6656, 0.0125], ["N", 0.3331, 0.0004, 0.0143], ["N", 0.1633, 0.1694, 0.0142], ["N", 0.3361, 0.4979, 0.0132], ["N", 0.4998, 0.8343, 0.0135], ["N", 0.5003, 0.3311, 0.0133], ["N", 0.6711, 0.6667, 0.0122], ["N", 0.831, 0.0027, 0.0144], ["N", 0.669, 0.1701, 0.0136], ["N", 0.8399, 0.5059, 0.0134], ["N", 0.0056, 0.8392, 0.0129], ["N", 0.0002, 0.3346, 0.0129], ["Ga", 0.1656, 0.666, 0.0541], ["Ga", 0.3325, 0.9997, 0.0552], ["Ga", 0.1663, 0.1678, 0.0551], ["Ga", 0.3333, 0.4988, 0.0544], ["Ga", 0.4981, 0.8334, 0.0556], ["Ga", 0.5001, 0.3327, 0.0546], ["Ga", 0.6674, 0.6643, 0.0549], ["Ga", 0.8349, 0.0027, 0.0558], ["Ga", 0.6677, 0.1676, 0.0547], ["Ga", 0.8353, 0.5011, 0.0545], ["Ga", 0.0011, 0.834, 0.0543], ["Ga", 0.0004, 0.3342, 0.0541], ["N", 0.0, 0.5, 0.0687], ["N", 0.1667, 0.8333, 0.0687], ["N", 0.0, 0.0, 0.0687], ["N", 0.1667, 0.3333, 0.0687], ["N", 0.3333, 0.6667, 0.0687], ["N", 0.3333, 0.1667, 0.0687], ["N", 0.5, 0.5, 0.0687], ["N", 0.6667, 0.8333, 0.0687], ["N", 0.5, 0.0, 0.0687], ["N", 0.6667, 0.3333, 0.0687], ["N", 0.8333, 0.6667, 0.0687], ["N", 0.8333, 0.1667, 0.0687], ["Ga", 0.0, 0.5, 0.1102], ["Ga", 0.1667, 0.8333, 0.1102], ["Ga", 0.0, 0.0, 0.1102], ["Ga", 0.1667, 0.3333, 0.1102], ["Ga", 0.3333, 0.6667, 0.1102], ["Ga", 0.3333, 0.1667, 0.1102], ["Ga", 0.5, 0.5, 0.1102], ["Ga", 0.6667, 0.8333, 0.1102], ["Ga", 0.5, 0.0, 0.1102], ["Ga", 0.6667, 0.3333, 0.1102], ["Ga", 0.8333, 0.6667, 0.1102], ["Ga", 0.8333, 0.1667, 0.1102], ["N", 0.1667, 0.6667, 0.1238], ["N", 0.3333, 1.0, 0.1238], ["N", 0.1667, 0.1667, 0.1238], ["N", 0.3333, 0.5, 0.1238], ["N", 0.5, 0.8333, 0.1238], ["N", 0.5, 0.3333, 0.1238], ["N", 0.6667, 0.6667, 0.1238], ["N", 0.8333, 1.0, 0.1238], ["N", 0.6667, 0.1667, 0.1238], ["N", 0.8333, 0.5, 0.1238], ["N", 0.0, 0.8333, 0.1238], ["N", 1.0, 0.3333, 0.1238], ["Ga", 0.1667, 0.6667, 0.1653], ["Ga", 0.3333, 1.0, 0.1653], ["Ga", 0.1667, 0.1667, 0.1653], ["Ga", 0.3333, 0.5, 0.1653], ["Ga", 0.5, 0.8333, 0.1653], ["Ga", 0.5, 0.3333, 0.1653], ["Ga", 0.6667, 0.6667, 0.1653], ["Ga", 0.8333, 1.0, 0.1653], ["Ga", 0.6667, 0.1667, 0.1653], ["Ga", 0.8333, 0.5, 0.1653], ["Ga", 0.0, 0.8333, 0.1653], ["Ga", 1.0, 0.3333, 0.1653], ["N", 0.0, 0.5, 0.1789], ["N", 0.1667, 0.8333, 0.1789], ["N", 0.0, 0.0, 0.1789], ["N", 0.1667, 0.3333, 0.1789], ["N", 0.3333, 0.6667, 0.1789], ["N", 0.3333, 0.1667, 0.1789], ["N", 0.5, 0.5, 0.1789], ["N", 0.6667, 0.8333, 0.1789], ["N", 0.5, 0.0, 0.1789], ["N", 0.6667, 0.3333, 0.1789], ["N", 0.8333, 0.6667, 0.1789], ["N", 0.8333, 0.1667, 0.1789], ["Ga", 0.0, 0.5, 0.2204], ["Ga", 0.1667, 0.8333, 0.2204], ["Ga", 0.0, 0.0, 0.2204], ["Ga", 0.1667, 0.3333, 0.2204], ["Ga", 0.3333, 0.6667, 0.2204], ["Ga", 0.3333, 0.1667, 0.2204], ["Ga", 0.5, 0.5, 0.2204], ["Ga", 0.6667, 0.8333, 0.2204], ["Ga", 0.5, 0.0, 0.2204], ["Ga", 0.6667, 0.3333, 0.2204], ["Ga", 0.8333, 0.6667, 0.2204], ["Ga", 0.8333, 0.1667, 0.2204], ["N", 0.1667, 0.6667, 0.234], ["N", 0.3333, 1.0, 0.234], ["N", 0.1667, 0.1667, 0.234], ["N", 0.3333, 0.5, 0.234], ["N", 0.5, 0.8333, 0.234], ["N", 0.5, 0.3333, 0.234], ["N", 0.6667, 0.6667, 0.234], ["N", 0.8333, 1.0, 0.234], ["N", 0.6667, 0.1667, 0.234], ["N", 0.8333, 0.5, 0.234], ["N", 0.0, 0.8333, 0.234], ["N", 1.0, 0.3333, 0.234], ["H", 0.3333, 1.0, 0.2556], ["H", 0.1667, 0.1667, 0.2556], ["H", 0.3333, 0.5, 0.2556], ["H", 0.5, 0.8333, 0.2556], ["H", 0.6667, 0.6667, 0.2556], ["H", 0.6667, 0.1667, 0.2556], ["H", 0.8333, 0.5, 0.2556], ["H", 0.0, 0.8333, 0.2556], ["H", 1.0, 0.3333, 0.2556], ["O", 0.1205, 0.2214, 0.7986], ["O", 0.9381, 0.8906, 0.765], ["Dy", 0.4301, 0.6649, 0.8756], ["O", 0.3373, 0.6671, 0.6339], ["Mg", 0.7384, 0.848, 0.8363], ["O", 0.8663, 0.6764, 0.9589], ["O", 0.4899, 0.9871, 0.635], ["Dy", 0.1079, 0.973, 0.938], ["O", 0.841, 0.0348, 0.8555], ["O", 0.3384, 0.3563, 0.6813], ["Mg", 0.2754, 0.349, 0.8276], ["O", 0.5037, 0.1653, 0.6914], ["Mg", 0.1716, 0.7882, 0.8824], ["Dy", 0.8604, 0.636, 0.8681], ["Mg", 0.9166, 0.7668, 0.802], ["Dy", 0.2088, 0.6814, 0.8265], ["Mg", 0.7021, 0.2767, 0.8238], ["O", 0.8982, 0.3226, 0.8168], ["O", 0.8154, 0.3284, 0.6876], ["Dy", 0.9233, 0.4759, 0.7833], ["O", 0.9916, 0.9979, 0.6354], ["Dy", 0.2102, 0.3829, 0.7639], ["O", 0.4264, 0.4083, 0.7935], ["O", 0.6717, 0.9073, 0.8034], ["O", 0.0494, 0.6968, 0.7957], ["O", 0.4157, 0.8851, 0.7444], ["O", 0.7145, 0.6624, 0.7978], ["Dy", 0.6685, 0.3402, 0.7221], ["O", 0.1122, 0.1305, 0.9096], ["O", 0.4204, 0.3656, 0.8545], ["O", 0.7326, 0.5043, 0.9022], ["Mg", 0.3929, 0.9841, 0.8449], ["O", 0.512, 0.4791, 0.9597], ["O", 0.4979, 0.4988, 0.6337], ["Dy", 0.9009, 0.0398, 0.7218], ["O", 0.606, 0.6759, 0.8553], ["O", 0.6648, 0.3224, 0.6347], ["O", 0.1187, 0.2469, 0.8565], ["Mg", 0.2782, 0.2983, 0.8862], ["O", 0.3384, 0.7975, 0.8611], ["Mg", 0.3243, 0.9766, 0.6544], ["O", 0.1854, 0.6743, 0.9145], ["Dy", 0.4906, 0.3223, 0.6582], ["Dy", 0.0042, 0.8351, 0.6625], ["O", 0.6143, 0.2206, 0.7837], ["O", 0.9767, 0.0146, 0.9623], ["O", 0.1819, 0.8371, 0.9592], ["Dy", 0.163, 0.1667, 0.6644], ["O", 0.1645, 0.8209, 0.6346], ["Mg", 0.3324, 0.3384, 0.9433], ["O", 0.5085, 0.6675, 0.6802], ["Dy", 0.9089, 0.7273, 0.7297], ["O", 0.8284, 0.1643, 0.6348], ["Dy", 0.3171, 0.9868, 0.7187], ["Dy", 0.5627, 0.9922, 0.7818], ["O", 0.5442, 0.864, 0.9022], ["Dy", 0.5042, 0.1953, 0.9431], ["Mg", 0.6941, 0.5297, 0.9417], ["Mg", 0.5743, 0.5207, 0.8289], ["Mg", 0.185, 0.6724, 0.6556], ["O", 0.711, 0.4496, 0.8401], ["Dy", 0.8323, 0.5038, 0.6608], ["O", 0.6659, 0.9665, 0.6837], ["Dy", 0.6552, 0.1381, 0.6641], ["O", 0.4163, 0.2834, 0.9117], ["Mg", 0.7279, 0.825, 0.7729], ["O", 0.2321, 0.9833, 0.8625], ["Dy", 0.0487, 0.0089, 0.8686], ["Mg", 0.4964, 0.8207, 0.6557], ["Mg", 0.8256, 0.3156, 0.9371], ["Mg", 0.184, 0.5128, 0.9392], ["Dy", 0.0799, 0.4165, 0.8748], ["O", 0.3348, 0.8294, 0.6855], ["O", 0.8866, 0.8637, 0.6972], ["O", 0.4892, 0.0085, 0.9623], ["Mg", 0.441, 0.2419, 0.7769], ["O", 0.9227, 0.2716, 0.9048], ["O", 0.0168, 0.8115, 0.9012], ["O", 0.8176, 0.6698, 0.6361], ["O", 0.2651, 0.4675, 0.9015], ["Mg", 0.2208, 0.8637, 0.7754], ["O", 0.5051, 0.3628, 0.742], ["Dy", 0.4803, 0.5091, 0.713], ["O", 0.1686, 0.3369, 0.6353], ["O", 0.003, 0.4933, 0.9571], ["Mg", 0.825, 0.998, 0.6547], ["O", 0.1745, 0.5237, 0.6819], ["O", 0.0433, 0.6063, 0.8598], ["O", 0.2796, 0.0618, 0.7639], ["O", 0.7092, 0.9712, 0.7466], ["O", 0.6681, 0.8368, 0.6339], ["O", 0.3245, 0.1477, 0.6344], ["O", 0.8048, 0.515, 0.75], ["O", 0.9866, 0.6616, 0.6887], ["Mg", 0.1097, 0.0776, 0.7709], ["Mg", 0.0268, 0.6685, 0.939], ["Dy", 0.5437, 0.8192, 0.7191], ["O", 0.0832, 0.4814, 0.7579], ["Dy", 0.3861, 0.8271, 0.9353], ["O", 0.2997, 0.154, 0.9622], ["O", 0.914, 0.8267, 0.8405], ["O", 0.9715, 0.1481, 0.6817], ["O", 0.6541, 0.479, 0.6889], ["O", 0.3574, 0.8932, 0.8054], ["Dy", 0.0026, 0.3417, 0.6632], ["Dy", 0.572, 0.32, 0.8781], ["Dy", 0.1927, 0.6362, 0.7213], ["O", 0.8371, 0.1742, 0.9598], ["Mg", 0.6457, 0.6684, 0.6524], ["O", 0.6926, 0.3584, 0.9612], ["O", 0.1004, 0.1931, 0.7398], ["O", 0.5878, 0.1358, 0.8521], ["O", 0.1974, 0.0022, 0.6826], ["O", 0.3465, 0.6582, 0.9613], ["Dy", 0.7017, 0.0734, 0.8852], ["O", 0.0034, 0.5087, 0.6348], ["O", 0.6474, 0.6848, 0.7397], ["Mg", 0.9948, 0.1803, 0.9382], ["O", 0.3493, 0.5775, 0.7351], ["Mg", 0.3331, 0.5105, 0.6567], ["Mg", 0.6088, 0.5306, 0.7689], ["Mg", 0.9617, 0.1853, 0.8263], ["O", 0.2611, 0.5264, 0.8383], ["O", 0.1324, 0.7934, 0.7371], ["O", 0.1675, 0.3408, 0.9588], ["O", 0.6374, 0.2017, 0.9096]]}, "definitions": "The barrier for holes is the channel's valence edge less the insulator's, and that for electrons is the insulator's conduction edge less the channel's. By our own rule, the glass's valence edge passes over one filled level for every 20 anions, which in oxides usually puts it 0.2 to 0.7 eV under the highest, and with nitrogen can put it further. Its conduction edge passes over up to as many empty levels that are spread over fewer than ten atoms.", "run_times": ["r²SCAN and HSE06 on the channel's crystal in our DFT code (4 atoms): 11 s on 16 vCPUs (Intel Xeon).", "melt, quench and vibrations of the glass with PET-MAD, 6 runs (108 atoms): 1,722 to 2,283 s each on 4 vCPUs (AMD EPYC).", "r²SCAN relaxation of the glass in our DFT code, 6 runs (108 atoms): 106 to 347 s each on 16 vCPUs (AMD EPYC, Intel Xeon).", "levels of the glass in our DFT code, once with HSE06 and twice with dielectric-dependent PBE0, 6 runs (108 atoms): 247 to 714 s each on 16 vCPUs (AMD EPYC, Intel Xeon).", "melt and quench of the insulator on the channel with PET-MAD, 10 runs (294 atoms): 1,310 to 3,561 s each on 16 vCPUs (AMD EPYC).", "r²SCAN relaxation of the stack in our DFT code, 10 runs (384 atoms): 302 to 1,383 s each on 16 vCPUs (AMD EPYC, Intel Xeon)."]}